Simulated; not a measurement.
{"film": "hydrogenated amorphous silicon carbonitride (SiCN:H) with 39% H", "guest": "Rh", "method": "Plane-wave PAW DFT in our DFT code, at Γ, in fixed periodic cells with one added atom of the guest. Many starts were proposed by a learned potential, and r²SCAN found every structure here, with a cutoff of 330 eV, coarse grids and a held total spin. Energies are single points at those structures, with a free spin and the program's search for lower electronic states, in r²SCAN, r²SCAN+rVV10 and PBEsol at 570 eV, and in HSE06 and DD-PBE0 at 510 eV. (The cutoffs are smooth, and the program's warnings quote their upper ends, 10% higher.) Another method may prefer another site, spin or path than r²SCAN's. DD-PBE0 is PBE0 with 1/ε∞ of exact exchange, here 0.3. A full shell with a wide gap was tested for a magnetic state only in r²SCAN. There is no spin–orbit coupling, and no thermal or zero-point term. A cell's highest filled and lowest empty Kohn–Sham levels are given where they lie at the guest, shifted for its images, which can put them outside the gap.", "cells": "The film is modelled by 5 periodic cells, with no surface, which were chosen from 12 for a low energy and a wide gap. Each was built from chosen groups, with no dangling bond, by Wooten, Winer and Weaire's bond switching on our own rough springs, at a chosen 1.9 g/cm³, so its chemistry is assumed, and a deposited film has more defects. The learned potential PET-MAD-S 1.6 then relaxed each, with or without a brief anneal, and kept whichever of 50 or more local disturbances lowered it, and r²SCAN+rVV10 relaxed it to zero stress. This record uses 4 of them.", "check_against_measurements": "We found no measured energy of solution or charge level to check these against. Ten ions' bonds in silica, two silicate glasses and As₂Se₃ were a mean of 3.7% from those in X-ray absorption, and mostly too long, which missed our mark of 3%. The measured ions have compensating charges nearby, which these lack, and six are in a glass of another composition.", "known_errors": "Cells scatter by a median 0.14 eV, and in 10 trials another seed's first search moved the stablest energy by a mean of 0.15 eV (each about 6% of a typical one), and at worst by 0.65 eV. In cells four times as large, 9 energies at charge +1 moved by a mean of 0.02 eV (about 1%), 16 at +2 by 0.10 eV (2%), and 10 at higher charges by 0.25 eV (5%), and at worst by 0.53 eV. About a tenth of charged sites have a potential that is centred away from the guest, and can be further off. VASP's r²SCAN, at the same structures, differed from 21 energies of solution by a mean of 0.04 eV (1.5%). A search twice as hard found a site over 0.1 eV lower for 16 of 81 charges, and ended that much higher for 3. Real films have rarer and deeper sites, and other defects, than a few small cells do, and their density may differ.", "film_alone": {"atoms_in_a_cell": {"Si": 36, "N": 22, "C": 28, "H": 54}, "density_g_per_cm3": 1.89, "r²SCAN_permittivity_at_Γ_as_a_median_of_three_cells": {"static": 4.92, "optical": 3.31}, "gap_at_Γ_eV": {"r²SCAN": 4.04, "r²SCAN+rVV10": 3.95, "PBEsol": 3.52, "HSE06": 4.76, "DD-PBE0": 5.89}}, "definitions": "An energy of solution is that of moving one atom from its own crystal (fcc Rh, relaxed in each semilocal method on a dense mesh), or from the vacuum, to the lowest site found in a cell. Any electrons go to or from the middle of that method's gap. A real contact sets another Fermi level, and each eV higher adds the charge × 1 eV, so a negative energy needn't mean that the metal dissolves. A charge is the whole cell's, and needn't be the guest's oxidation state. Its images are corrected by Kumagai and Oba's scheme. Charges from −1 to +3 were tried. A learned potential relaxed over 100 starts in a cell, in its voids and its bonds, and at each charge r²SCAN relaxed the lowest few and some others. In cell 3 r²SCAN also started from low sites found there for Ir. In cell 1 r²SCAN also started from low sites found there for Ca. The guest replaces no atom, so a slow reaction with the film could end lower. A charge has values only if r²SCAN leaves no loose electron, hole or spin in the film in at least half of the cells, though the film's own bonds may take up or give a pair of electrons. A level under 0 or over the gap lies in a band. Two of the film's atoms count as bonded up to 0.33 Å over their covalent radii's sum, unless both are Si, Ge, B or P and they share two or more N, O or C neighbours. A bond is listed as broken or made only if their distance also changes by over 0.5 Å, and a metal's contacts with metals, Si or Ge aren't listed.", "stablest_charge_at_mid-gap": {"r²SCAN": "−1", "r²SCAN+rVV10": "−1", "PBEsol": "−1", "HSE06": "0", "DD-PBE0": "0"}, "its_mean_energy_of_solution_eV": {"from_its_crystal": {"r²SCAN": 1.59, "r²SCAN+rVV10": 1.66, "PBEsol": 1.68}, "from_the_free_atom": {"r²SCAN": -3.81, "r²SCAN+rVV10": -4.13, "PBEsol": -5.0, "HSE06": -2.99, "DD-PBE0": -2.82}}, "references'_moments_μB": {"the_free_atom": 3.0}, "mean_charge_levels_over_the_valence_edge_eV": {"r²SCAN": {"+3/+2": -0.47, "+2/+1": -0.36, "+1/0": 1.69, "0/−1": 1.88}, "r²SCAN+rVV10": {"+3/+2": -0.47, "+2/+1": -0.34, "+1/0": 1.7, "0/−1": 1.87}, "PBEsol": {"+3/+1": -0.45, "+1/−1": 1.66}, "HSE06": {"+3/+2": 0.02, "+2/+1": 0.21, "+1/0": 2.28, "0/−1": 2.46}, "DD-PBE0": {"+3/+2": 0.57, "+2/+1": 0.83, "+1/0": 2.86, "0/−1": 3.11}}, "methods_agree_on": {"the_stablest_charge": false, "the_sign_from_its_crystal": true, "the_sign_from_the_free_atom": true}, "by_charge": {"−1": {"mean_from_its_crystal_eV": {"r²SCAN": 1.59, "r²SCAN+rVV10": 1.66, "PBEsol": 1.68}, "mean_from_the_free_atom_eV": {"r²SCAN": -3.81, "r²SCAN+rVV10": -4.13, "PBEsol": -5.0, "HSE06": -2.91, "DD-PBE0": -2.66}, "r²SCAN_lowest_sites": {"cell 1": {"from_its_crystal_eV": 1.38, "charge_correction_in_that_eV": 0.36, "film's_bonds_changed": {"broken": {"Si–C": 1, "Si–H": 1}}, "neighbours_Å": "H 1.59, C 2.21, Si 2.23, Si 2.23", "guest's_Bader_charge_e": -1.05, "cell's_moment_μB": 0, "highest_filled_level": {"over_the_film's_valence_edge_eV": 1.45, "share_on_the_guest": 0.43}, "lowest_empty_level": {"over_the_film's_valence_edge_eV": 4.1, "share_on_the_guest": 0.27}, "atoms_within_3.6_Å_of_the_guest_xyz": "H 1.29 0.63 0.70; C -1.88 -0.95 -0.68; Si -0.89 0.48 1.99; Si -0.76 2.10 -0.04; Si -0.94 -2.51 -0.67; H 2.60 -0.85 1.17; N -1.57 2.05 1.52; H 2.33 0.24 -1.91; H 0.35 3.09 0.05; N 2.71 -0.62 -1.51; Si -3.13 -0.75 0.68; H -0.08 0.64 3.23; C -2.25 -0.82 2.31; C 0.89 -3.04 -1.02; N 0.69 -1.15 -3.17; Si 1.85 -1.94 -2.16; H 2.98 1.60 0.88; N -1.64 2.76 -1.42; N -1.13 -3.29 0.86"}, "cell 2": {"from_its_crystal_eV": 1.7, "charge_correction_in_that_eV": 0.35, "film's_bonds_changed": {"broken": {"Si–H": 1}}, "neighbours_Å": "H 1.61, N 2.12, Si 2.28, Si 2.30, N 2.58", "guest's_Bader_charge_e": -0.6, "cell's_moment_μB": 0, "highest_filled_level": {"over_the_film's_valence_edge_eV": 2.0, "share_on_the_guest": 0.69}, "atoms_within_3.6_Å_of_the_guest_xyz": "H 0.04 -1.52 -0.54; N 0.02 2.06 0.51; Si -1.69 -0.84 1.28; Si -1.20 1.68 -1.00; N 1.71 1.31 -1.41; H -0.39 2.27 1.41; H 1.47 -0.61 2.24; H 2.52 -1.11 -0.19; Si 1.71 2.23 0.13; H -1.02 -0.07 -2.78; H -2.43 -0.33 -1.80; C -1.89 0.44 -2.35; H 2.60 0.84 -1.59; H -0.04 0.90 3.26; C -2.38 -2.46 0.49; H -1.51 -3.12 0.45; H -2.64 -2.23 -0.55; N -3.16 0.21 1.64; H -0.34 -2.18 2.84"}, "cell 3": {"charge_correction_in_that_eV": 0.36, "film's_bonds_changed": {"broken": {"Si–H": 1, "C–H": 1}}, "neighbours_Å": "H 1.52, H 1.62, H 1.88, C 2.21, Si 2.23, Si 2.59", "guest's_Bader_charge_e": -0.38, "cell's_moment_μB": 0, "highest_filled_level": {"over_the_film's_valence_edge_eV": 1.37, "share_on_the_guest": 0.29}, "lowest_empty_level": {"over_the_film's_valence_edge_eV": 4.46, "share_on_the_guest": 0.21}, "atoms_within_3.6_Å_of_the_guest_xyz": "H 0.83 -1.25 -0.28; H -1.16 -1.10 0.25; H -1.51 1.00 0.51; C 1.65 1.42 -0.34; Si 1.33 -0.32 1.77; C -1.25 2.08 0.24; Si 0.21 2.39 -0.97; H 0.38 -1.54 -2.31; H -0.80 2.48 1.16; H -2.54 -0.28 1.69; H 0.62 -3.02 0.01; N 2.89 -0.93 1.21; C 0.41 -1.41 2.99; N -0.20 2.07 -2.69; H -0.51 -0.89 3.27; H 0.12 -2.34 2.51; Si 2.54 2.02 1.19; N 1.93 1.15 2.66; Si 2.93 1.11 -1.62"}, "cell 4": {"from_its_crystal_eV": 1.29, "charge_correction_in_that_eV": 0.34, "film's_bonds_changed": {"broken": {"Si–C": 1}}, "neighbours_Å": "C 2.06, Si 2.25, Si 2.41", "guest's_Bader_charge_e": -0.67, "cell's_moment_μB": 0, "highest_filled_level": {"over_the_film's_valence_edge_eV": 2.18, "share_on_the_guest": 0.76}, "lowest_empty_level": {"over_the_film's_valence_edge_eV": 3.92, "share_on_the_guest": 0.38}, "atoms_within_3.6_Å_of_the_guest_xyz": "C 1.49 1.12 -0.86; Si -0.94 1.81 0.96; Si 2.36 0.09 0.47; H 0.54 -2.60 -0.28; H 0.88 -0.94 2.35; H -2.56 0.87 -0.62; H -0.83 0.62 -2.82; H -0.09 -2.37 -1.91; C -2.76 1.32 0.36; C 1.93 -0.65 2.34; C 0.74 -2.80 -1.35; Si 1.58 0.81 -2.69; Si 1.33 2.93 -0.62; H -1.02 1.91 2.46; N 3.20 -1.21 -0.52; C -0.17 3.53 0.35"}}}, "0": {"mean_from_its_crystal_eV": {"r²SCAN+rVV10": 1.76, "PBEsol": 1.97}, "mean_from_the_free_atom_eV": {"r²SCAN": -3.68, "r²SCAN+rVV10": -4.03, "PBEsol": -4.71, "HSE06": -2.99, "DD-PBE0": -2.82}, "r²SCAN_lowest_sites": {"cell 1": {"from_its_crystal_eV": 1.79, "film's_bonds_changed": {"broken": {"Si–C": 1}}, "neighbours_Å": "H 1.66, C 2.13, Si 2.28", "guest's_Bader_charge_e": -0.45, "cell's_moment_μB": 1.0, "guest's_Hirshfeld_moment_μB": 0.66, "highest_filled_level": {"over_the_film's_valence_edge_eV": 0.74, "share_on_the_guest": 0.41}, "lowest_empty_level": {"over_the_film's_valence_edge_eV": 2.0, "share_on_the_guest": 0.55}, "atoms_within_3.6_Å_of_the_guest_xyz": "H 0.69 0.10 1.51; C -1.95 -0.77 -0.39; Si -0.78 2.14 0.05; Si -0.88 0.54 2.21; Si -1.03 -2.38 -0.38; N 2.50 -0.39 -1.11; H 2.46 -0.83 1.42; H 0.49 2.93 0.06; H 2.39 0.40 -1.75; N -1.46 2.09 1.64; C 0.80 -2.86 -0.72; N 0.60 -0.97 -2.88; Si 1.75 -1.77 -1.87; H 1.40 -3.08 0.16; Si -3.24 -0.58 0.97; H 2.77 1.70 1.19; C -2.28 -0.68 2.55; H -0.13 0.75 3.48; N -1.70 2.91 -1.21; N -1.26 -3.17 1.12"}, "cell 2": {"from_its_crystal_eV": 1.86, "film's_bonds_changed": {"broken": {"Si–H": 1}}, "neighbours_Å": "H 1.59, N 2.16, Si 2.29, Si 2.51, C 2.77", "guest's_Bader_charge_e": -0.25, "cell's_moment_μB": 1.0, "guest's_Hirshfeld_moment_μB": 0.79, "highest_filled_level": {"over_the_film's_valence_edge_eV": 0.21, "share_on_the_guest": 0.35}, "lowest_empty_level": {"over_the_film's_valence_edge_eV": 1.79, "share_on_the_guest": 0.66}, "atoms_within_3.6_Å_of_the_guest_xyz": "H 0.11 -1.55 -0.34; N 0.10 2.10 0.48; Si -1.67 -0.74 1.38; Si -1.08 2.07 -0.94; H -0.32 2.33 1.37; H -0.81 0.14 -2.62; N 1.83 1.50 -1.41; C -1.64 0.66 -2.13; H -2.24 -0.10 -1.62; H 2.64 -0.92 -0.14; H 1.57 -0.51 2.34; Si 1.82 2.39 0.13; H 2.72 1.05 -1.62; C -2.36 -2.32 0.57; H -1.51 -3.00 0.53; H -2.64 -2.09 -0.47; H 0.06 1.06 3.28; N -3.06 0.40 1.72; H -0.29 -2.03 2.93; C -1.12 -1.34 3.12"}, "cell 3": {"film's_bonds_changed": {"broken": {"Si–H": 1}}, "neighbours_Å": "H 1.57, H 2.18, Si 2.26, N 2.39", "guest's_Bader_charge_e": -0.31, "cell's_moment_μB": 1.0, "guest's_Hirshfeld_moment_μB": 0.86, "highest_filled_level": {"over_the_film's_valence_edge_eV": 0.39, "share_on_the_guest": 0.57}, "lowest_empty_level": {"over_the_film's_valence_edge_eV": 1.99, "share_on_the_guest": 0.73}, "atoms_within_3.6_Å_of_the_guest_xyz": "H -1.40 0.73 -0.02; H -0.38 0.24 -2.14; Si -0.40 0.28 2.21; N 2.14 -1.00 0.35; H -0.19 -2.54 0.93; N 2.35 1.58 -0.73; Si 2.79 -0.10 -1.00; H -0.57 2.52 1.63; N -0.43 2.00 2.48; Si 2.52 -0.29 2.00; Si 0.68 0.46 -3.21; H -2.86 -0.71 -1.58; C 1.07 -0.48 3.17; C 0.61 -3.05 1.47; Si 2.03 -2.77 0.32; H -1.99 -2.84 0.22; N -1.82 -0.51 2.94; C 2.23 -0.47 -2.73"}, "cell 4": {"from_its_crystal_eV": 1.24, "film's_bonds_changed": {"broken": {"Si–C": 2}}, "neighbours_Å": "C 2.20, C 2.25, Si 2.29, Si 2.38", "guest's_Bader_charge_e": -0.38, "cell's_moment_μB": 1.0, "guest's_Hirshfeld_moment_μB": 0.71, "highest_filled_level": {"over_the_film's_valence_edge_eV": 0.71, "share_on_the_guest": 0.39}, "lowest_empty_level": {"over_the_film's_valence_edge_eV": 1.91, "share_on_the_guest": 0.57}}}}, "+1": {"mean_from_its_crystal_eV": {"r²SCAN": 2.06, "r²SCAN+rVV10": 2.03, "PBEsol": 1.88}, "mean_from_the_free_atom_eV": {"r²SCAN": -3.35, "r²SCAN+rVV10": -3.75, "PBEsol": -4.79, "HSE06": -2.89, "DD-PBE0": -2.74}, "r²SCAN_lowest_sites": {"cell 1": {"from_its_crystal_eV": 2.41, "charge_correction_in_that_eV": 0.26, "film's_bonds_changed": {"broken": {"Si–H": 2}}, "neighbours_Å": "H 1.55, H 1.56, Si 2.11, H 2.12, N 2.23, N 2.43", "guest's_Bader_charge_e": -0.38, "cell's_moment_μB": 0, "lowest_empty_level": {"over_the_film's_valence_edge_eV": 2.2, "share_on_the_guest": 0.22}, "atoms_within_3.6_Å_of_the_guest_xyz": "H 1.47 0.13 -0.45; H -0.22 1.19 -0.99; Si -0.39 -0.72 -1.94; H 0.97 1.60 1.00; N 0.14 -1.57 1.57; N -2.27 -0.56 0.63; Si -1.44 -0.95 2.20; C 0.60 2.35 1.71; C -1.65 -2.03 -2.05; Si -2.63 -1.99 -0.42; H 0.66 0.84 -3.19; N 0.09 0.02 -3.38; Si -1.16 2.18 2.32; Si -0.24 -3.25 0.95; N -2.35 2.28 1.03; Si -3.27 0.90 0.60; Si 1.48 -1.54 2.76; H 1.62 -0.11 3.14; C -1.49 0.58 3.19; H 0.72 3.31 1.20"}, "cell 2": {"from_its_crystal_eV": 2.42, "charge_correction_in_that_eV": 0.25, "film's_bonds_changed": {"broken": {"Si–H": 1}}, "guest's_Bader_charge_e": -0.19, "cell's_moment_μB": 0, "lowest_empty_level": {"over_the_film's_valence_edge_eV": 2.05, "share_on_the_guest": 0.39}, "atoms_within_3.6_Å_of_the_guest_xyz": "H 0.07 -0.83 -1.33; H 0.02 0.97 1.52; H 1.65 -0.97 0.70; N 0.13 1.69 -1.27; Si -1.91 -0.93 -0.26; C -1.05 -1.56 1.38; H -0.25 2.39 -0.63; Si -0.36 -0.24 2.55; H -0.34 -2.38 1.23; C 2.66 -0.80 1.13; N -3.21 0.17 0.01; Si 1.85 2.11 -1.67; H 2.62 -1.08 -1.89; Si -1.06 1.84 -2.71"}, "cell 3": {"from_its_crystal_eV": 1.47, "charge_correction_in_that_eV": 0.2, "film's_bonds_changed": {"broken": {"Si–H": 2}, "made": {"Si–N": 1}}, "neighbours_Å": "H 1.52, H 1.55, H 2.13, Si 2.27, N 2.42", "guest's_Bader_charge_e": -0.32, "cell's_moment_μB": 0, "highest_filled_level": {"over_the_film's_valence_edge_eV": -0.44, "share_on_the_guest": 0.5}, "lowest_empty_level": {"over_the_film's_valence_edge_eV": 2.98, "share_on_the_guest": 0.27}}, "cell 4": {"from_its_crystal_eV": 1.93, "charge_correction_in_that_eV": 0.26, "film's_bonds_changed": {"broken": {"Si–H": 1}}, "neighbours_Å": "H 1.55, H 1.67, N 2.15, Si 2.24, N 2.37", "guest's_Bader_charge_e": -0.09, "cell's_moment_μB": 0, "lowest_empty_level": {"over_the_film's_valence_edge_eV": 2.31, "share_on_the_guest": 0.34}, "atoms_within_3.6_Å_of_the_guest_xyz": "H -0.04 1.00 -1.18; H 0.79 1.38 0.53; N -1.41 -1.39 -0.84; Si -2.24 0.11 -0.02; N -0.37 -1.68 1.63; Si 1.45 0.88 1.98; H 1.59 0.74 -2.37; Si -1.21 -2.67 0.40; N 2.08 -2.10 -0.47; Si -1.21 -0.51 2.81; H 2.99 -0.54 0.87; C 2.52 -0.61 1.85; C -2.63 0.39 1.84; Si -0.91 -1.76 -2.57; Si 1.31 -2.06 2.18; C 0.26 0.56 3.32; H -2.20 2.64 0.23; H 2.91 -1.92 0.08; C 2.55 0.22 -2.37; Si 2.36 -1.61 -2.10"}}}, "+2": {"mean_from_its_crystal_eV": {"r²SCAN": 4.43, "r²SCAN+rVV10": 4.35, "PBEsol": 4.12}, "mean_from_the_free_atom_eV": {"r²SCAN": -0.97, "r²SCAN+rVV10": -1.44, "PBEsol": -2.56, "HSE06": -0.71, "DD-PBE0": -0.62}, "r²SCAN_lowest_sites": {"cell 1": {"from_its_crystal_eV": 5.06, "charge_correction_in_that_eV": 1.14, "film's_bonds_changed": "none", "neighbours_Å": "H 1.66, N 2.20, H 2.22, C 2.33, Si 2.37, N 2.40, C 2.41, Si 2.51", "guest's_Bader_charge_e": 0.39, "cell's_moment_μB": 1.0, "guest's_Hirshfeld_moment_μB": 0.68, "highest_filled_level": {"over_the_film's_valence_edge_eV": -1.38, "share_on_the_guest": 0.34}, "lowest_empty_level": {"over_the_film's_valence_edge_eV": 0.02, "share_on_the_guest": 0.56}, "atoms_within_3.6_Å_of_the_guest_xyz": "H -0.04 1.65 -0.14; N 2.12 -0.06 -0.57; H -0.12 0.10 2.22; C -2.32 -0.03 0.14; Si -1.46 -1.86 0.18; N 0.26 -0.65 -2.30; C 0.44 -2.37 -0.09; Si -1.67 1.79 0.31; Si 1.47 -1.51 -1.36; H 2.17 0.67 -1.28; H 0.98 -2.58 0.83; H 2.22 -0.19 2.30; N -1.56 2.18 1.96; Si -1.20 -1.59 -2.70; Si -1.20 0.86 3.03; H 2.24 2.10 1.71; Si 3.45 0.29 0.58; N -1.77 -2.61 1.64"}, "cell 2": {"from_its_crystal_eV": 4.65, "charge_correction_in_that_eV": 1.15, "film's_bonds_changed": {"broken": {"Si–C": 1}, "made": {"Si–N": 1}}, "neighbours_Å": "H 1.72, C 1.97, N 2.23, N 2.51", "guest's_Bader_charge_e": 0.46, "cell's_moment_μB": 1.0, "guest's_Hirshfeld_moment_μB": 0.74, "highest_filled_level": {"over_the_film's_valence_edge_eV": -1.27, "share_on_the_guest": 0.46}, "lowest_empty_level": {"over_the_film's_valence_edge_eV": -0.31, "share_on_the_guest": 0.62}}, "cell 3": {"from_its_crystal_eV": 3.56, "charge_correction_in_that_eV": 0.93, "film's_bonds_changed": {"broken": {"Si–H": 3}, "made": {"Si–N": 1, "N–H": 1}}, "neighbours_Å": "H 1.54, H 1.60, H 1.86, Si 2.33, Si 2.36", "guest's_Bader_charge_e": -0.54, "cell's_moment_μB": 1.0, "guest's_Hirshfeld_moment_μB": 0.42, "highest_filled_level": {"over_the_film's_valence_edge_eV": -0.26, "share_on_the_guest": 0.29}, "lowest_empty_level": {"over_the_film's_valence_edge_eV": 0.82, "share_on_the_guest": 0.34}}, "cell 4": {"from_its_crystal_eV": 4.45, "charge_correction_in_that_eV": 1.15, "film's_bonds_changed": "none", "neighbours_Å": "H 1.63, H 1.71, N 2.15, N 2.38, N 2.40", "guest's_Bader_charge_e": 0.51, "cell's_moment_μB": 1.0, "guest's_Hirshfeld_moment_μB": 0.7, "lowest_empty_level": {"over_the_film's_valence_edge_eV": -0.1, "share_on_the_guest": 0.58}}}}, "+3": {"mean_from_its_crystal_eV": {"r²SCAN": 6.92, "r²SCAN+rVV10": 6.8, "PBEsol": 6.3}, "mean_from_the_free_atom_eV": {"r²SCAN": 1.52, "r²SCAN+rVV10": 1.01, "PBEsol": -0.38, "HSE06": 1.65, "DD-PBE0": 1.76}, "r²SCAN_lowest_sites": {"cell 1": {"from_its_crystal_eV": 7.71, "charge_correction_in_that_eV": 2.5, "film's_bonds_changed": {"broken": {"Si–H": 1}, "made": {"Si–N": 1}}, "neighbours_Å": "H 1.55, H 1.75, N 2.20, N 2.22, C 2.28, Si 2.33, Si 2.50, C 2.50", "guest's_Bader_charge_e": 0.45, "cell's_moment_μB": 0, "lowest_empty_level": {"over_the_film's_valence_edge_eV": -0.74, "share_on_the_guest": 0.41}, "atoms_within_3.6_Å_of_the_guest_xyz": "H -0.14 1.53 -0.23; H -0.06 0.18 1.74; N 0.26 -0.59 -2.10; N 2.17 -0.06 -0.48; C -2.28 0.07 0.11; Si -1.36 -1.89 0.20; Si 1.52 -1.53 -1.25; C 0.49 -2.46 -0.04; H 2.22 0.64 -1.22; H 0.99 -2.71 0.88; Si -1.11 0.91 2.84; Si -2.47 1.98 0.54; Si -1.16 -1.55 -2.63; N -1.63 2.30 2.00; H 2.17 2.25 1.58; N -1.79 -2.59 1.66; Si 3.48 0.41 0.65; C -1.85 -2.75 -1.36"}, "cell 2": {"from_its_crystal_eV": 7.43, "charge_correction_in_that_eV": 2.56, "film's_bonds_changed": {"broken": {"Si–H": 1, "Si–C": 1, "C–H": 1}, "made": {"Si–N": 1, "C–H": 1}}, "neighbours_Å": "H 1.52, N 2.08, C 2.10, N 2.18, H 2.23, N 2.42, Si 2.47", "guest's_Bader_charge_e": 0.6, "cell's_moment_μB": 0, "lowest_empty_level": {"over_the_film's_valence_edge_eV": -0.5, "share_on_the_guest": 0.45}, "atoms_within_3.6_Å_of_the_guest_xyz": "H 0.86 -0.55 1.13; N -1.53 -1.38 0.27; C -1.09 1.35 1.19; N 0.63 -1.29 -1.64; H 1.98 0.91 -0.49; N -1.14 1.05 -1.85; Si 0.38 0.42 -2.41; Si -0.47 -2.43 -0.80; Si -1.87 1.84 -0.42; C 1.85 1.26 -1.55; H 0.45 -1.78 2.37; Si -1.85 -1.74 2.00; Si -0.14 2.26 2.33; H 1.71 2.34 -1.51; Si -3.20 -0.84 -0.42; Si -2.80 0.96 1.86; C -0.37 -1.75 3.09; C -3.44 0.95 0.07; N 0.17 -3.57 0.34"}, "cell 3": {"from_its_crystal_eV": 5.35, "charge_correction_in_that_eV": 2.35, "film's_bonds_changed": {"broken": {"Si–H": 3}, "made": {"Si–N": 1, "N–H": 1, "H–H": 1}}, "neighbours_Å": "H 1.63, H 1.64, H 1.77, Si 2.36, Si 2.40", "guest's_Bader_charge_e": -0.48, "cell's_moment_μB": 0, "lowest_empty_level": {"over_the_film's_valence_edge_eV": 0.35, "share_on_the_guest": 0.27}, "atoms_within_3.6_Å_of_the_guest_xyz": "H 0.61 -0.95 1.17; H 1.32 -0.63 0.72; H -1.14 1.19 -0.65; C -1.43 0.63 -1.62; Si -1.68 0.22 1.65; Si 0.56 1.82 1.46; H -2.12 -0.20 -1.43; H -1.62 -2.20 -0.52; H 1.71 2.13 -0.54; H -0.10 -2.88 0.12; N 0.71 -1.10 -2.70; C -0.82 -2.93 -0.71; Si -0.34 0.26 -3.11; H -2.03 1.49 -1.92; C -1.08 1.85 2.36; H 2.19 0.25 2.53; H 2.39 1.55 -1.94; H 3.16 -1.29 -0.58; N 2.06 2.42 -1.45; C 2.19 1.33 2.38; Si -0.13 -2.60 -2.41; N 0.73 3.41 0.73; H -3.54 0.54 0.03"}, "cell 4": {"from_its_crystal_eV": 7.2, "charge_correction_in_that_eV": 2.42, "film's_bonds_changed": {"broken": {"Si–H": 1, "Si–C": 1}}, "neighbours_Å": "H 1.56, H 1.65, N 2.18, C 2.24, N 2.29, Si 2.34", "guest's_Bader_charge_e": 0.42, "cell's_moment_μB": 0, "lowest_empty_level": {"over_the_film's_valence_edge_eV": -0.68, "share_on_the_guest": 0.42}}}}}, "doubts": ["Some of these results are doubtful; see the notes after them."], "notes_on_the_results": {"doubts": ["No lower charge than the stablest was tried.", "At charge +1 in cell 4, the film ends 0.07 eV lower in r²SCAN once the guest is taken out again, and that gain isn't counted.", "At charge +2 in cell 4, the film ends 0.07 eV lower in r²SCAN once the guest is taken out again, and that gain isn't counted."]}, "run_times": ["the guest's starting places, by geometry alone, 4 runs: 19 to 24 s each on 4 vCPUs (AMD EPYC).", "relaxations with a learned potential, and not DFT, 40 runs (141 atoms): 5 to 34 s each on one shared H100.", "relaxations at each charge, in r²SCAN at the searches' cutoff, in our DFT code, 4 runs (141 atoms): 260 to 281 s each on one H200.", "relaxations at each charge, in r²SCAN at the searches' cutoff, in our DFT code, 11 runs (141 atoms): 116 to 1,401 s each on 4 vCPUs (AMD EPYC, AMD EPYC 9755).", "single points in r²SCAN, then r²SCAN+rVV10, then PBEsol, with the search for lower states, in our DFT code, 24 runs (140 to 141 atoms): 51 to 333 s each on 8 vCPUs (AMD EPYC, AMD EPYC 9755, Intel Xeon).", "single points in HSE06, then DD-PBE0, with the search for lower states, in our DFT code, 22 runs (140 to 141 atoms): 12 to 46 s each on one H200.", "relaxations of the film with the guest taken out, in r²SCAN at the searches' cutoff, in our DFT code, 6 runs (140 atoms): 246 to 681 s each on 4 vCPUs (AMD EPYC, AMD EPYC 9755, Intel Xeon).", "single points in r²SCAN, with the search for lower states, in our DFT code, 5 runs (140 atoms): 86 to 207 s each on 8 vCPUs (AMD EPYC, AMD EPYC 9755).", "single points in HSE06, then DD-PBE0, with the search for lower states, in our DFT code, 2 runs (141 atoms): 25 to 28 s each on one H100.", "the free atom in r²SCAN, in our DFT code (1 atoms): 34 s on 8 vCPUs (AMD EPYC).", "the free atom in r²SCAN+rVV10, in our DFT code (1 atoms): 91 s on 8 vCPUs (Intel Xeon).", "the free atom in PBEsol, in our DFT code (1 atoms): 21 s on 8 vCPUs (AMD EPYC).", "the free atom in HSE06, in our DFT code (1 atoms): 59 s on 8 vCPUs (Intel Xeon).", "the free atom in DD-PBE0, in our DFT code (1 atoms): 105 s on 8 vCPUs (Intel Xeon).", "the guest's own crystal, relaxed in r²SCAN, in our DFT code (1 atoms): 12 s on 8 vCPUs (AMD EPYC).", "the guest's own crystal, relaxed in r²SCAN+rVV10, in our DFT code (1 atoms): 25 s on 8 vCPUs (Intel Xeon).", "the guest's own crystal, relaxed in PBEsol, in our DFT code (1 atoms): 13 s on 8 vCPUs (AMD EPYC)."]}